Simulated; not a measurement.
{"formula": "LaNiGa2", "space_group": "Cmmm", "property": "Bader charges", "method": {"name": "r²SCAN, with Bader's analysis of the density", "program": "our DFT code", "known_error": "In our tests on over 100 crystals, our DFT code's and VASP's mean charges of an element differed by 0.01 e in the median, and by about 0.3 e at most, in perchlorates, where our DFT code's match a calculation with all the electrons."}, "notes": ["Sites are numbered by element in the order of the structure's list, and are given only where an element's atoms differ by 0.05 e or more.", "A Bader charge is not an oxidation state: in a salt it's usually smaller, and in an alloy it also counts how the atoms share the space.", "Our own script averages the atoms' charges, and gives any maximum of the density on a bond between two like atoms of a non-metal or metalloid to those atoms.", "Electrons between the atoms, as in an electride, count as an atom's unless the density has a maximum there."], "values": {"mean_charges_e": {"La": 1.48, "Ni": -0.64, "Ga": -0.42}, "charges_of_unlike_sites_e": {"Ga1": -0.17, "Ga2": -0.17, "Ga3": -0.68}, "mean_basin_volumes_Å3": {"La": 22.4, "Ni": 16.0, "Ga": 20.3}}, "structure": {"cell": {"a": 4.237, "b": 17.577, "c": 4.242}, "sites": [["La", "4i", 0, 0.3587, 0], ["Ni", "4j", 0, 0.0712, 0.5], ["Ga", "2a", 0, 0, 0], ["Ga", "2c", 0.5, 0, 0.5], ["Ga", "4j", 0, 0.2093, 0.5]], "relaxed_in": "r²SCAN", "starting_structure": "a calculated one from the Materials Project"}, "ground_state": {"method": "r²SCAN", "program": "our DFT code", "energy_above_hull_meV_per_atom": 0, "magnetic_order": "none"}, "run_times": {"this_property": ["Our DFT code, r²SCAN single point with Bader charges (8 atoms, 540 k-points): 20 s on 4 vCPUs (AMD EPYC)."]}}